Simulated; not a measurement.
{"formula": "Ac2Fe2Ge2N", "space_group": "C2/m", "property": "relaxed structure and formation energy", "method": {"name": "r²SCAN", "program": "dft", "known_error": "On magnetic metals in our tests, it missed measured formation enthalpies by 0.08 eV per atom and volumes by 2% on average."}, "notes": ["A learned potential took the relaxation's first steps, and DFT finished it. No distortion of lower symmetry was looked for, except any that an order of spins or orbitals brings, so the crystal may be unstable against one.", "The values with spin–orbit coupling rest on a further run, with no atom moved and the spins started along c. All the others leave it out.", "The hull is built from a list of measured and predicted phases of these elements, in the same method. Most of those were relaxed by a learned potential and then loosely by DFT, which in a few left the potential's cell as it was.", "In our tests the cohesive energies of 22 transition metals missed by 0.4 eV per atom on average, and a compound carries its elements' errors in proportion.", "The states at the Fermi level are averaged over about 0.1 eV.", "Our list of phases has no other structure of this formula, so none was compared.", "Actinium has no stable isotope, so this crystal is radioactive.", "r²SCAN can give a metal moments that are too large, or that the real one lacks, and can choose the wrong order."], "caution": "Some of these results are doubtful; see the notes after them.", "values": {"formation_energy_eV_per_atom": -0.695, "energy_above_hull_meV_per_atom": 0, "cohesive_energy_eV_per_atom": 4.83, "band_gap_eV": 0.0, "states_at_fermi_level_per_eV_per_atom": 0.24, "unenhanced_sommerfeld_coefficient_mJ_per_K2_per_mol_of_atoms": 0.56, "density_g_per_cm3": 8.31, "volume_Å3_per_atom": 20.69, "magnetic_order": "antiferromagnetic", "kind_of_order_is_decided_in_this_method": true, "net_moment_μB_per_formula_unit": 0.0, "formation_energy_with_spin_orbit_eV_per_atom": -0.694, "band_gap_with_spin_orbit_eV": 0.0, "states_at_fermi_level_with_spin_orbit_per_eV_per_atom": 0.24, "dimensions_of_bonding": 3, "is_polar": false, "nearest_neighbours_Å": {"Fe–N": 1.87, "Fe–Ge": 2.46, "Ac–N": 2.8}, "neighbours": {"Ac": "2 N at 2.80 Å (95° apart), 5 Ge (1 at 3.18, 2 at 3.34 and 2 at 3.40 Å), 6 Fe at 3.24 to 3.86 Å and 2 Ac at 3.80 and 3.85 Å [1 more Ge at 3.85 Å]", "Fe": "1 N at 1.87 Å, 3 Ge (2 at 2.46 and 1 at 2.50 Å), 2 Fe at 3.12 Å and 4 Ac (2 at 3.24 and 2 at 3.48 Å)", "Ge": "3 Fe (2 at 2.46 and 1 at 2.50 Å) and 5 Ac (1 at 3.18, 2 at 3.34 and 2 at 3.40 Å) [1 more Ac at 3.85 Å]", "N": "2 Fe at 1.87 Å (180° apart) and 4 Ac at 2.80 Å [NFe₂Ac₄ octahedron, angles 85 to 95°]"}, "shortest_distances_of_other_pairs_Å": {"Ge–Ge": 3.69}, "lowest_mixture_of_other_formulas": [{"formula": "Ac3Ge5", "space_group": "Fdd2", "share_of_atoms": 0.408, "formation_energy_eV_per_atom": -0.778, "structure_is_by_analogy": true}, {"formula": "Fe9Ge", "space_group": "C2/m", "share_of_atoms": 0.306, "formation_energy_eV_per_atom": -0.05, "structure_is_by_analogy": true}, {"formula": "AcN", "space_group": "P6_3mc", "share_of_atoms": 0.225, "formation_energy_eV_per_atom": -1.291, "structure_is_from": "the Materials Project"}, {"formula": "Ac2FeN3", "space_group": "Immm", "share_of_atoms": 0.061, "formation_energy_eV_per_atom": -1.024, "structure_is_by_analogy": true}], "energy_above_that_mixture_meV_per_atom": -9}, "structure": {"cell": {"a": 11.602, "b": 4.122, "c": 7.397, "beta": 125.04}, "sites": [["Ac", "4i", 0.4487, 0, 0.7057], ["Fe", "4i", 0.1828, 0, 0.0723], ["Ge", "4i", 0.1866, 0, 0.7381], ["N", "2a", 0, 0, 0]], "relaxed_in": "r²SCAN", "before_relaxation": {"source": "a calculated one from the Alexandria database", "space_group": "C2/m", "cell": {"a": 11.344, "b": 4.099, "c": 7.354, "beta": 126.24}, "sites": [["Ac", "4i", 0.445, 0, 0.7006], ["Fe", "4i", 0.1788, 0, 0.0668], ["Ge", "4i", 0.1893, 0, 0.7507], ["N", "2a", 0, 0, 0]]}}, "notes_on_the_results": {"notes": ["The formation energy is relative to fcc Ac, ferromagnetic bcc Fe, diamond Ge and N₂ molecules.", "In its magnetic order, a distortion strains the crystal by up to 0.5% and shifts atoms by up to 0.02 Å, which is averaged out in the structure that is given.", "It has no gap, as the valence and conduction bands overlap, by at least 0.42 eV.", "With spin–orbit coupling it has no gap, as the valence and conduction bands overlap by at least 0.40 eV. Without it there is none, as they overlap by at least 0.42 eV. The two overlaps come from different k-points, so a change in them needn't all be the coupling's."]}, "run_times": {"relaxation_and_ground_state": ["The learned potential PET-OMat, first guess at the structure, which DFT may not use (7 atoms): 8 s on 4 vCPUs (Intel Xeon).", "r²SCAN single point, 12 runs (7 atoms): from 9 s (240 k-points, light settings) to 46 s (240 k-points, spin-polarised, light settings) on 4 vCPUs (AMD EPYC), summing to 5.2 min.", "r²SCAN single point, 22 runs (spin-polarised): from 9 s (14 atoms, 120 k-points, light settings) to 4.0 min (14 atoms, 432 k-points) on 16 vCPUs, summing to 15 min.", "r²SCAN relaxation, 5 runs (spin-polarised): from 58 s (7 atoms, 288 k-points, 4 steps) to 24 min (7 atoms, 288 k-points, 23 steps) on 16 vCPUs, summing to 39 min.", "r²SCAN single point with band energies, 3 runs (14 atoms, 432 k-points, spin-polarised): from 68 s (bands at 15 k-points) to 4.0 min (bands at 426 k-points) on 16 vCPUs, summing to 7.7 min.", "r²SCAN single point with density of states (14 atoms, 80 k-points, 640-point k-mesh for the density of states, spin-polarised): 68 s on 16 vCPUs (Intel Xeon).", "r²SCAN+SOC single point with density of states (14 atoms, 80 k-points, 640-point k-mesh for the density of states): 10 min on 16 vCPUs (AMD EPYC).", "r²SCAN+SOC single point with band energies (14 atoms, 80 k-points, bands at 15 k-points): 3.2 min on 16 vCPUs (AMD EPYC).", "Together these used 21 vCPU-hours."]}}